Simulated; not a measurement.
{"material": "amorphous Ti₅₇Ta₂₆Zr₁₇", "family": "amorphous metals", "design": {"base": "Ti", "second": "Ta", "second_percent": 26, "third": "Zr", "third_percent": 17, "fourth": null, "fourth_percent": 0}, "nominal_atomic_percent": {"Ta": 26.0, "Ti": 57.0, "Zr": 17.0}, "method": "One cell of this glass, which learned potentials quenched from the melt and DFT then relaxed. One cell's values scatter about the glass's. So fast a quench leaves more disorder than a real glass has, and the composition may really crystallise or unmix. VASP then calculated the cells in r²SCAN at one k-point, without spin. A cell counts as relaxed if no force is over 0.15 eV/Å. For the moduli, our DFT code relaxed the atoms of this cell further, to a tolerance of 0.01 eV/Å, in r²SCAN at one k-point, at VASP's volume and with spin treated as in VASP. No atom moved by more than 0.12 Å. Our DFT code then relaxed the atoms again under each of six strains, at ±1%. A cell gives no moduli if an atom then moves by over 0.15 Å. One k-point is coarse for a metal, so a finer mesh could move the moduli either way. The moduli are Voigt's averages, an upper bound. Neighbours are counted within the mean of their solid-angle shells, and their means are over the atoms. The mean bond length averages each kind of bond's median. The formation energy is from the elements' crystals and molecules, whose runs had their own cutoff and k-meshes, with no correction.", "check_against_measurements": {"summary": "Against measurements on amorphous metals, this method's mean error, and its root-mean-square error in a change, were: density 3% high and 9% (31 cases); Young's modulus 9% low and 17% (58 cases, and 2 with no value). Over amorphous materials of all sorts, they were 1% high and 2% for 50 bond lengths, and 1% high and 13% for 53 coordination numbers. No formation energy or thermal conductivity was compared. Magnetisations were compared almost only for alloys rich in Fe, Co and Ni. The spins start parallel, so a dilute alloy can keep a moment here and really be no ferromagnet, as Co₄₅Y₅₅ did, with 0.12 T. Moduli for which DFT relaxed the atoms under strain, as here, weren't compared with measurements. In those that were, a learned potential proposed how the atoms shift, which relaxes them less fully, and so gives stiffer values. So this record's method is probably further below measured moduli, on average, than that comparison shows.", "properties": {"density": {"bar": "missed, with an error in a change of 9%, against a bar of 5.5% and 80% for predicting no change", "least_change_taken_as_resolved": "10%"}, "Young's modulus": {"bar": "unchecked", "least_change_taken_as_resolved": "22%"}}}, "atoms_in_the_cell": {"Ta": 26, "Ti": 57, "Zr": 17}, "density_g_per_cm3": 8.031, "youngs_modulus_gpa": 65.454, "mean_coordination": 12.32, "mean_bond_length_angstrom": 2.983, "formation_energy_ev_per_atom": 0.155, "bulk_modulus_gpa": 117.444, "shear_modulus_gpa": 23.258, "failures": [], "structure_from_the_learned_potential": {"cubic_cell_side_angstrom": 12.322, "positions_angstrom": {"Ta": [[4.965, 6.6, 3.765], [7.302, 6.607, 1.774], [1.768, 5.889, 0.539], [6.115, 0.163, 6.673], [7.875, 9.185, 0.527], [12.231, 10.183, 9.374], [10.374, 3.073, 7.017], [4.514, 8.238, 9.339], [0.282, 9.984, 2.534], [11.277, 0.412, 7.793], [0.512, 8.48, 0.317], [2.941, 10.479, 1.643], [6.612, 0.729, 3.671], [6.093, 10.911, 9.024], [7.575, 4.75, 3.842], [1.223, 0.55, 1.655], [2.124, 8.342, 7.639], [3.763, 5.583, 10.893], [9.441, 0.658, 5.442], [8.525, 2.406, 2.121], [9.442, 8.578, 5.844], [11.435, 6.147, 12.124], [6.161, 1.047, 10.152], [0.74, 1.794, 11.614], [8.735, 6.518, 11.442], [9.951, 9.944, 3.381]], "Ti": [[10.634, 6.051, 6.208], [9.64, 5.014, 1.692], [12.266, 6.45, 2.59], [10.071, 3.796, 11.744], [2.077, 2.117, 3.879], [5.886, 10.973, 2.069], [0.632, 5.72, 7.561], [7.139, 7.056, 5.392], [7.797, 10.801, 5.157], [0.758, 2.772, 7.876], [5.41, 9.38, 4.597], [10.566, 10.646, 0.616], [9.577, 6.684, 3.813], [7.481, 2.556, 5.7], [7.488, 8.887, 10.089], [6.8, 8.915, 7.331], [2.522, 7.702, 2.424], [4.528, 5.767, 1.137], [4.499, 7.421, 6.519], [6.298, 1.13, 0.77], [2.093, 6.557, 5.332], [2.624, 1.217, 6.449], [5.35, 10.182, 11.66], [1.241, 0.309, 9.48], [4.222, 11.815, 4.696], [2.918, 3.144, 0.542], [10.649, 12.112, 10.457], [12.003, 8.145, 4.793], [8.482, 11.932, 1.816], [3.972, 0.324, 8.6], [0.795, 11.181, 11.858], [1.496, 11.817, 4.133], [3.312, 8.245, 12.051], [4.748, 2.155, 5.141], [10.716, 1.186, 0.608], [7.586, 8.807, 3.301], [10.366, 8.685, 10.82], [2.739, 10.237, 9.911], [7.893, 11.458, 11.283], [3.991, 0.846, 2.332], [9.037, 7.478, 8.384], [10.176, 7.948, 1.392], [11.275, 10.823, 5.541], [10.937, 2.388, 9.695], [4.182, 10.195, 7.093], [11.007, 0.247, 3.094], [2.969, 2.683, 9.879], [5.184, 8.559, 1.782], [11.631, 8.336, 7.528], [8.205, 4.939, 6.762], [5.255, 3.179, 11.211], [6.031, 7.121, 11.643], [2.88, 3.934, 6.03], [7.219, 4.369, 0.232], [8.37, 1.808, 11.572], [12.175, 1.407, 5.382], [5.546, 4.862, 5.803]], "Zr": [[2.765, 4.684, 3.141], [5.458, 3.405, 2.559], [5.362, 2.992, 7.937], [0.007, 3.467, 1.696], [9.273, 10.464, 8.127], [3.225, 5.485, 8.287], [8.439, 1.089, 8.352], [10.651, 5.405, 9.206], [1.163, 7.414, 10.081], [6.319, 6.1, 8.818], [8.048, 3.861, 9.598], [0.863, 4.386, 10.503], [2.54, 9.257, 4.748], [1.406, 11.118, 7.047], [0.312, 4.404, 4.931], [10.125, 3.377, 4.203], [3.512, 0.361, 11.715]]}}, "structure_relaxed_by_dft": {"cubic_cell_side_angstrom": 12.293, "positions_angstrom": {"Ta": [[4.782, 6.397, 3.812], [7.214, 6.419, 1.787], [1.706, 5.779, 0.501], [6.119, 0.279, 6.661], [7.83, 9.027, 0.628], [12.155, 10.14, 9.35], [10.533, 3.134, 6.99], [4.483, 8.367, 9.31], [0.154, 10.024, 2.486], [11.259, 0.415, 7.808], [0.488, 8.466, 0.309], [2.97, 10.451, 1.672], [7.043, 0.969, 3.724], [6.112, 10.937, 9.024], [7.459, 4.669, 3.953], [1.3, 0.67, 1.709], [2.103, 8.513, 7.632], [3.694, 5.551, 10.819], [9.405, 0.428, 5.543], [8.551, 2.642, 1.8], [9.419, 8.705, 5.79], [11.407, 6.093, 12.026], [6.1, 1.052, 10.161], [0.679, 1.855, 11.633], [8.714, 6.488, 11.351], [9.727, 10.072, 3.334]], "Ti": [[10.659, 6.091, 6.124], [9.715, 5.121, 1.684], [12.18, 6.376, 2.577], [10.023, 3.726, 11.719], [2.173, 2.019, 4.092], [6.12, 10.937, 2.087], [0.558, 5.474, 7.46], [7.125, 7.04, 5.412], [7.448, 10.716, 5.095], [1.04, 2.467, 7.717], [5.128, 9.069, 4.513], [10.423, 10.508, 0.537], [9.466, 6.662, 3.803], [7.561, 2.589, 5.916], [7.521, 8.913, 10.139], [6.783, 8.958, 7.323], [2.466, 7.649, 2.475], [4.456, 5.674, 1.071], [4.422, 7.501, 6.607], [6.307, 1.12, 0.783], [2.072, 6.531, 5.334], [3.299, 1.12, 6.488], [5.371, 10.148, 11.714], [1.169, 0.213, 9.601], [4.533, 11.713, 4.389], [2.857, 3.056, 0.583], [10.574, 12.098, 10.467], [11.913, 8.085, 4.668], [8.537, 12.119, 1.726], [3.853, 0.078, 8.807], [0.732, 11.135, 11.939], [1.659, 11.746, 4.049], [3.295, 8.155, 12.045], [4.924, 2.392, 4.995], [10.747, 1.108, 0.594], [7.424, 8.673, 3.343], [10.331, 8.635, 10.765], [2.656, 10.145, 10.104], [7.799, 11.468, 11.412], [3.993, 0.884, 2.404], [9.017, 7.578, 8.342], [10.243, 7.965, 1.447], [11.425, 10.748, 5.493], [11.083, 2.471, 9.593], [4.255, 10.324, 6.879], [10.994, 0.285, 3.144], [2.982, 2.635, 9.858], [5.109, 8.462, 1.763], [11.63, 8.338, 7.454], [8.306, 4.958, 6.718], [5.14, 3.208, 11.334], [6.012, 7.008, 11.642], [2.844, 3.948, 5.975], [7.227, 4.35, 0.041], [8.357, 1.829, 11.424], [12.164, 1.278, 5.39], [5.539, 4.961, 6.039]], "Zr": [[2.614, 4.546, 3.078], [5.417, 3.458, 2.408], [5.249, 2.89, 7.921], [12.173, 3.406, 1.681], [9.191, 10.532, 8.131], [3.193, 5.561, 8.261], [8.499, 1.227, 8.417], [10.544, 5.498, 9.118], [1.111, 7.392, 10.002], [6.333, 6.26, 8.798], [7.918, 3.932, 9.446], [0.882, 4.385, 10.327], [2.288, 9.28, 4.801], [1.46, 11.377, 7.011], [0.195, 4.332, 4.817], [9.95, 3.166, 4.171], [3.529, 0.332, 11.779]]}}, "run_times": ["tight r²SCAN relaxation in our DFT code, 5 runs (100 atoms): 45 to 141 s each on 16 vCPUs (AMD EPYC, Intel Xeon).", "r²SCAN relaxations in our DFT code at a strain of each sign, 20 runs (100 atoms): 90 to 331 s each on 16 vCPUs (AMD EPYC, Intel Xeon)."]}